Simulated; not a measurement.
{"formula": "HfFe2P2", "space_group": "I4/mmm", "property": "Bader charges", "method": {"name": "r²SCAN, with Bader's analysis of the density", "program": "our DFT code", "known_error": "In our tests on over 100 crystals, our DFT code's and VASP's mean charges of an element differed by 0.01 e in the median, and by about 0.3 e at most, in perchlorates, where our DFT code's match a calculation with all the electrons."}, "notes": ["A Bader charge is not an oxidation state: in a salt it's usually smaller, and in an alloy it also counts how the atoms share the space.", "Our own script averages the atoms' charges, and gives any maximum of the density on a bond between two like atoms of a non-metal or metalloid to those atoms.", "Electrons between the atoms, as in an electride, count as an atom's unless the density has a maximum there.", "The values leave out spin–orbit coupling.", "The remaining notes are on the crystal's structure and ground state.", "r²SCAN puts the magnetic metals Cr, Fe and Co too low in energy beside many of their compounds, so one that has been made can seem unstable, most of all where that element is among its competing phases."], "values": {"mean_charges_e": {"Hf": 1.81, "Fe": -0.02, "P": -0.88}, "mean_basin_volumes_Å3": {"Hf": 12.7, "Fe": 10.4, "P": 14.3}}, "structure": {"cell": {"a": 3.699, "c": 9.061}, "sites": [["Hf", "2a", 0, 0, 0], ["Fe", "4d", 0, 0.5, 0.25], ["P", "4e", 0, 0, 0.3749]], "relaxed_in": "r²SCAN", "starting_structure": "a calculated one from the Open Quantum Materials Database"}, "ground_state": {"method": "r²SCAN", "program": "our DFT code", "energy_above_hull_meV_per_atom": 64, "magnetic_order": "none"}, "run_times": {"this_property": ["Our DFT code, r²SCAN single point with Bader charges (5 atoms, 1,600 k-points): 25 s on 4 vCPUs (Intel Xeon)."]}}